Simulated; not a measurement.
{"formula": "SnO2", "space_group": "P4_2/mnm", "property": "core-level binding energy in X-ray photoemission", "of": {"line": "O 1s"}, "method": {"name": "HSE06 without the valence electrons' spin–orbit coupling, with a core electron taken out of one atom in a supercell of 48 atoms, and the valence electrons relaxed (ΔSCF)", "program": "dft", "known_error": "In our tests without moments, this calculation in HSE06 missed 25 measured lines of B to Ti by 0.45 eV on average, mostly on the low side."}, "notes": ["The hole leaves the supercell charged. The DFT code adds 0.61 eV for its periodic images, with the electrons' permittivity of 4.0 to 4.4 that it gives in r²SCAN.", "Counted from the valence band's top, an energy tells as much of that top as of the atom's charge, and a spectrum that is counted from the Fermi level would lie higher.", "The energies are the calculation's own, with no measured line to set their scale. In the supercell, the DFT code's search for a lower state of the electrons was off. Satellites, vibrations and surfaces are left out.", "The remaining notes are on the crystal's structure and ground state.", "The gap of an oxide of Zn, Cd, In or tetravalent Sn in r²SCAN is often half the real one."], "values": {"binding_energy_from_the_valence_band_top_eV": 526.9, "counted_from": "the valence band's top"}, "structure": {"cell": {"a": 4.76, "c": 3.201}, "sites": [["Sn", "2a", 0, 0, 0], ["O", "4f", 0.3059, 0.3059, 0]], "relaxed_in": "r²SCAN", "starting_structure": "a measured one from the Crystallography Open Database"}, "ground_state": {"method": "r²SCAN", "program": "dft", "energy_above_hull_meV_per_atom": 0, "magnetic_order": "none"}, "notes_on_the_results": {"notes": ["The same calculation in plain r²SCAN gives 528.45 eV. Part of that difference is the core's own, and alike in all of the element's crystals."]}, "run_times": {"this_property": ["HSE06 single point (6 atoms, 128 k-points): 8 s on 16 vCPUs (AMD EPYC).", "r²SCAN DFPT permittivity and Born charges with their ground state (6 atoms, 250 k-points, 250-point k-mesh for the density and further k-points of its own for the field's response): 28 s on 4 vCPUs (AMD EPYC).", "pydefect, image-charge correction: 1 s on 4 vCPUs (AMD EPYC).", "HSE06 ΔSCF core-level binding energy from a ground state and a spin-polarised core-hole run (48 atoms, 16 k-points): 15 min on 16 vCPUs (AMD EPYC).", "r²SCAN single point (6 atoms, 128 k-points): 5 s on 4 vCPUs (AMD EPYC).", "r²SCAN ΔSCF core-level binding energy from a ground state and a spin-polarised core-hole run (48 atoms, 16 k-points): 46 s on 16 vCPUs (AMD EPYC).", "Together these used 4.4 vCPU-hours."]}}